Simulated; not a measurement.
{"material": "amorphous Sn₀.₅Ti₀.₅O₁.₄₅N₀.₃₆ on GaN", "family": "amorphous insulators on GaN and silicon carbide", "design": {"channel": "GaN", "host": "Ti", "guest": "Sn", "share": 0.5, "nitrogen": 0.2}, "what": "one periodic stack of amorphous Sn₀.₅Ti₀.₅O₁.₄₅N₀.₃₆ and GaN(0001), with two interfaces", "formula": "Ga120Sn20Ti20H18N136O65", "method": "Quenched from the melt with the learned potential PET-MAD, and partly relaxed in r²SCAN with the channel's inner planes held. The barriers use this stack's line-up, HSE06 edges for the channel, and dielectric-dependent PBE0 edges for the vibrating glass. The channel is two mirrored halves, whose backs are capped with hydrogen and face each other across a gap.", "check_against_measurements": {"summary": "Barriers for holes were compared with 18 photoemission values from three groups, mostly of simple oxides on GaN. A change of insulator within one group's values was 0.63 eV off, against 1.03 eV for predicting no change, but among the metal oxides alone it was hardly better than predicting no change. Barriers for electrons failed the same check (1.6 eV off, no better than no change), and oxynitrides, the interface's own dipole and the other properties are unchecked.", "properties": {"barrier for holes": {"bar": "missed, with an error in a change of 0.63 eV, where 0.5 was allowed and predicting no change gives 1.03", "least_change_taken_as_resolved": "0.65 eV"}}, "failed": {"barrier for electrons": "an error in a change of 1.63 eV, against a bar of 0.50 and 1.60 for predicting no change"}}, "known_limit": "Against 12 measured cases on GaN and SiC, ten of this method's conduction edges were within about 0.8 eV, as often high as low. MgO's was about 3 eV too low, and that of an oxide of Al and Ti 1.5 eV too high. So a change in the barrier for electrons between insulators was no better than predicting none.", "caveats": ["By our own rule, a cell is partly crystallised if its cations' strongest Bragg peak is over half a perfect crystal's. Glassy ones have 0.15 to 0.4 of it, and some lie between.", "The hybrid's gaps of these glasses can miss those of real films by about 2 eV either way. Silica's is 9.9 eV against a measured 8.9 (Afanas'ev and Stesmans, 2000), and MgO's barriers on GaN are 2.3 eV for holes and 0.1 for electrons, against a measured 1.2 and 2.8 (Supardan and colleagues, 2019)."], "against_photoemission": "This very pair wasn't compared. In the check's TiO₂ on GaN, the insulator's conduction edge over the channel's valence edge is 0.53 eV above one group's measured value, and the barrier for holes is 0.34 eV above one group's measured value. Nitrogen moves the valence edge, and this design may miss by another amount.", "quench_ps": 13.8, "partly_crystallised": false, "strongest_bragg_peak_of_the_cations": 0.325, "barriers_ev": {"electrons": 0.435, "holes": -0.331}, "r2scan_gap_at_one_k_point_ev": 0.513, "largest_force_left_ev_angstrom": 0.495, "structure_from_learned_potential": {"lattice_angstrom": [[9.567, 5.524, 0.0], [-9.567, 5.524, 0.0], [0.0, 0.0, 46.491]], "sites_fractional": [["Ga", 0.9997, 0.5032, 0.604], ["Ga", 0.1634, 0.8301, 0.6048], ["Ga", 0.0037, 0.0046, 0.6049], ["Ga", 0.1694, 0.3384, 0.5998], ["Ga", 0.3333, 0.6677, 0.6027], ["Ga", 0.3361, 0.1693, 0.6039], ["Ga", 0.4995, 0.5012, 0.6035], ["Ga", 0.6669, 0.8352, 0.6042], ["Ga", 0.5004, 0.0003, 0.603], ["Ga", 0.6665, 0.3312, 0.6036], ["Ga", 0.8312, 0.6639, 0.6024], ["Ga", 0.8392, 0.1699, 0.6013], ["N", 0.1662, 0.6668, 0.5896], ["N", 0.3311, 0.9984, 0.5907], ["N", 0.1695, 0.1685, 0.5897], ["N", 0.3369, 0.5039, 0.5887], ["N", 0.5016, 0.8345, 0.5899], ["N", 0.5025, 0.3365, 0.59], ["N", 0.666, 0.669, 0.5902], ["N", 0.835, 0.9994, 0.5904], ["N", 0.6685, 0.1648, 0.5893], ["N", 0.8315, 0.498, 0.5892], ["N", 0.9992, 0.8355, 0.5911], ["N", 0.0023, 0.339, 0.5884], ["Ga", 0.1663, 0.6665, 0.5477], ["Ga", 0.3327, 0.9993, 0.5481], ["Ga", 0.1671, 0.1661, 0.5475], ["Ga", 0.3345, 0.5011, 0.547], ["Ga", 0.5005, 0.8336, 0.5477], ["Ga", 0.5006, 0.3339, 0.5478], ["Ga", 0.6663, 0.667, 0.5478], ["Ga", 0.8336, 0.9993, 0.5478], ["Ga", 0.6667, 0.1664, 0.5474], ["Ga", 0.8331, 0.4993, 0.5475], ["Ga", 0.0003, 0.8339, 0.5482], ["Ga", 0.0001, 0.3348, 0.5468], ["N", 0.0, 0.5, 0.5339], ["N", 0.1667, 0.8333, 0.5339], ["N", 0.0, 0.0, 0.5339], ["N", 0.1667, 0.3333, 0.5339], ["N", 0.3333, 0.6667, 0.5339], ["N", 0.3333, 0.1667, 0.5339], ["N", 0.5, 0.5, 0.5339], ["N", 0.6667, 0.8333, 0.5339], ["N", 0.5, 0.0, 0.5339], ["N", 0.6667, 0.3333, 0.5339], ["N", 0.8333, 0.6667, 0.5339], ["N", 0.8333, 0.1667, 0.5339], ["Ga", 0.0, 0.5, 0.4918], ["Ga", 0.1667, 0.8333, 0.4918], ["Ga", 0.0, 0.0, 0.4918], ["Ga", 0.1667, 0.3333, 0.4918], ["Ga", 0.3333, 0.6667, 0.4918], ["Ga", 0.3333, 0.1667, 0.4918], ["Ga", 0.5, 0.5, 0.4918], ["Ga", 0.6667, 0.8333, 0.4918], ["Ga", 0.5, 0.0, 0.4918], ["Ga", 0.6667, 0.3333, 0.4918], ["Ga", 0.8333, 0.6667, 0.4918], ["Ga", 0.8333, 0.1667, 0.4918], ["N", 0.1667, 0.6667, 0.478], ["N", 0.3333, 1.0, 0.478], ["N", 0.1667, 0.1667, 0.478], ["N", 0.3333, 0.5, 0.478], ["N", 0.5, 0.8333, 0.478], ["N", 0.5, 0.3333, 0.478], ["N", 0.6667, 0.6667, 0.478], ["N", 0.8333, 1.0, 0.478], ["N", 0.6667, 0.1667, 0.478], ["N", 0.8333, 0.5, 0.478], ["N", 0.0, 0.8333, 0.478], ["N", 1.0, 0.3333, 0.478], ["Ga", 0.1667, 0.6667, 0.4359], ["Ga", 0.3333, 1.0, 0.4359], ["Ga", 0.1667, 0.1667, 0.4359], ["Ga", 0.3333, 0.5, 0.4359], ["Ga", 0.5, 0.8333, 0.4359], ["Ga", 0.5, 0.3333, 0.4359], ["Ga", 0.6667, 0.6667, 0.4359], ["Ga", 0.8333, 1.0, 0.4359], ["Ga", 0.6667, 0.1667, 0.4359], ["Ga", 0.8333, 0.5, 0.4359], ["Ga", 0.0, 0.8333, 0.4359], ["Ga", 1.0, 0.3333, 0.4359], ["N", 0.0, 0.5, 0.4221], ["N", 0.1667, 0.8333, 0.4221], ["N", 0.0, 0.0, 0.4221], ["N", 0.1667, 0.3333, 0.4221], ["N", 0.3333, 0.6667, 0.4221], ["N", 0.3333, 0.1667, 0.4221], ["N", 0.5, 0.5, 0.4221], ["N", 0.6667, 0.8333, 0.4221], ["N", 0.5, 0.0, 0.4221], ["N", 0.6667, 0.3333, 0.4221], ["N", 0.8333, 0.6667, 0.4221], ["N", 0.8333, 0.1667, 0.4221], ["Ga", 0.0, 0.5, 0.38], ["Ga", 0.1667, 0.8333, 0.38], ["Ga", 0.0, 0.0, 0.38], ["Ga", 0.1667, 0.3333, 0.38], ["Ga", 0.3333, 0.6667, 0.38], ["Ga", 0.3333, 0.1667, 0.38], ["Ga", 0.5, 0.5, 0.38], ["Ga", 0.6667, 0.8333, 0.38], ["Ga", 0.5, 0.0, 0.38], ["Ga", 0.6667, 0.3333, 0.38], ["Ga", 0.8333, 0.6667, 0.38], ["Ga", 0.8333, 0.1667, 0.38], ["N", 0.1667, 0.6667, 0.3663], ["N", 0.3333, 1.0, 0.3663], ["N", 0.1667, 0.1667, 0.3663], ["N", 0.3333, 0.5, 0.3663], ["N", 0.5, 0.8333, 0.3663], ["N", 0.5, 0.3333, 0.3663], ["N", 0.6667, 0.6667, 0.3663], ["N", 0.8333, 1.0, 0.3663], ["N", 0.6667, 0.1667, 0.3663], ["N", 0.8333, 0.5, 0.3663], ["N", 0.0, 0.8333, 0.3663], ["N", 1.0, 0.3333, 0.3663], ["H", 0.3333, 1.0, 0.3443], ["H", 0.1667, 0.1667, 0.3443], ["H", 0.3333, 0.5, 0.3443], ["H", 0.5, 0.8333, 0.3443], ["H", 0.6667, 0.6667, 0.3443], ["H", 0.6667, 0.1667, 0.3443], ["H", 0.8333, 0.5, 0.3443], ["H", 0.0, 0.8333, 0.3443], ["H", 1.0, 0.3333, 0.3443], ["Ga", 0.9991, 0.5018, 0.9998], ["Ga", 0.1672, 0.8398, 0.0025], ["Ga", 0.0035, 0.0055, 0.0003], ["Ga", 0.1679, 0.3364, 0.0015], ["Ga", 0.3358, 0.6739, 0.0035], ["Ga", 0.3364, 0.1745, 0.9999], ["Ga", 0.4989, 0.5067, 0.0011], ["Ga", 0.6651, 0.8373, 0.9979], ["Ga", 0.5013, 0.0053, 0.0012], ["Ga", 0.6647, 0.3371, 0.0033], ["Ga", 0.8356, 0.6725, 0.998], ["Ga", 0.8317, 0.1708, 0.9988], ["N", 0.1641, 0.6692, 0.014], ["N", 0.3348, 0.0061, 0.0145], ["N", 0.1684, 0.1696, 0.0148], ["N", 0.3322, 0.5044, 0.0148], ["N", 0.504, 0.8405, 0.0147], ["N", 0.4991, 0.3405, 0.0148], ["N", 0.669, 0.6734, 0.0127], ["N", 0.8333, 0.0036, 0.0118], ["N", 0.6676, 0.1703, 0.0147], ["N", 0.8356, 0.5063, 0.0136], ["N", 0.9991, 0.8374, 0.0141], ["N", 0.9987, 0.3352, 0.0133], ["Ga", 0.1657, 0.6665, 0.0562], ["Ga", 0.3339, 0.0013, 0.0562], ["Ga", 0.167, 0.1665, 0.0561], ["Ga", 0.3333, 0.4999, 0.0565], ["Ga", 0.5017, 0.8349, 0.0563], ["Ga", 0.4992, 0.3339, 0.0564], ["Ga", 0.6677, 0.6682, 0.0551], ["Ga", 0.8331, 0.0003, 0.0549], ["Ga", 0.6671, 0.1667, 0.0563], ["Ga", 0.8344, 0.5019, 0.0557], ["Ga", 0.9992, 0.8336, 0.0559], ["Ga", 0.9994, 0.3332, 0.0556], ["N", 0.0, 0.5, 0.0696], ["N", 0.1667, 0.8333, 0.0696], ["N", 0.0, 0.0, 0.0696], ["N", 0.1667, 0.3333, 0.0696], ["N", 0.3333, 0.6667, 0.0696], ["N", 0.3333, 0.1667, 0.0696], ["N", 0.5, 0.5, 0.0696], ["N", 0.6667, 0.8333, 0.0696], ["N", 0.5, 0.0, 0.0696], ["N", 0.6667, 0.3333, 0.0696], ["N", 0.8333, 0.6667, 0.0696], ["N", 0.8333, 0.1667, 0.0696], ["Ga", 0.0, 0.5, 0.1117], ["Ga", 0.1667, 0.8333, 0.1117], ["Ga", 0.0, 0.0, 0.1117], ["Ga", 0.1667, 0.3333, 0.1117], ["Ga", 0.3333, 0.6667, 0.1117], ["Ga", 0.3333, 0.1667, 0.1117], ["Ga", 0.5, 0.5, 0.1117], ["Ga", 0.6667, 0.8333, 0.1117], ["Ga", 0.5, 0.0, 0.1117], ["Ga", 0.6667, 0.3333, 0.1117], ["Ga", 0.8333, 0.6667, 0.1117], ["Ga", 0.8333, 0.1667, 0.1117], ["N", 0.1667, 0.6667, 0.1255], ["N", 0.3333, 1.0, 0.1255], ["N", 0.1667, 0.1667, 0.1255], ["N", 0.3333, 0.5, 0.1255], ["N", 0.5, 0.8333, 0.1255], ["N", 0.5, 0.3333, 0.1255], ["N", 0.6667, 0.6667, 0.1255], ["N", 0.8333, 1.0, 0.1255], ["N", 0.6667, 0.1667, 0.1255], ["N", 0.8333, 0.5, 0.1255], ["N", 0.0, 0.8333, 0.1255], ["N", 1.0, 0.3333, 0.1255], ["Ga", 0.1667, 0.6667, 0.1676], ["Ga", 0.3333, 1.0, 0.1676], ["Ga", 0.1667, 0.1667, 0.1676], ["Ga", 0.3333, 0.5, 0.1676], ["Ga", 0.5, 0.8333, 0.1676], ["Ga", 0.5, 0.3333, 0.1676], ["Ga", 0.6667, 0.6667, 0.1676], ["Ga", 0.8333, 1.0, 0.1676], ["Ga", 0.6667, 0.1667, 0.1676], ["Ga", 0.8333, 0.5, 0.1676], ["Ga", 0.0, 0.8333, 0.1676], ["Ga", 1.0, 0.3333, 0.1676], ["N", 0.0, 0.5, 0.1814], ["N", 0.1667, 0.8333, 0.1814], ["N", 0.0, 0.0, 0.1814], ["N", 0.1667, 0.3333, 0.1814], ["N", 0.3333, 0.6667, 0.1814], ["N", 0.3333, 0.1667, 0.1814], ["N", 0.5, 0.5, 0.1814], ["N", 0.6667, 0.8333, 0.1814], ["N", 0.5, 0.0, 0.1814], ["N", 0.6667, 0.3333, 0.1814], ["N", 0.8333, 0.6667, 0.1814], ["N", 0.8333, 0.1667, 0.1814], ["Ga", 0.0, 0.5, 0.2235], ["Ga", 0.1667, 0.8333, 0.2235], ["Ga", 0.0, 0.0, 0.2235], ["Ga", 0.1667, 0.3333, 0.2235], ["Ga", 0.3333, 0.6667, 0.2235], ["Ga", 0.3333, 0.1667, 0.2235], ["Ga", 0.5, 0.5, 0.2235], ["Ga", 0.6667, 0.8333, 0.2235], ["Ga", 0.5, 0.0, 0.2235], ["Ga", 0.6667, 0.3333, 0.2235], ["Ga", 0.8333, 0.6667, 0.2235], ["Ga", 0.8333, 0.1667, 0.2235], ["N", 0.1667, 0.6667, 0.2372], ["N", 0.3333, 1.0, 0.2372], ["N", 0.1667, 0.1667, 0.2372], ["N", 0.3333, 0.5, 0.2372], ["N", 0.5, 0.8333, 0.2372], ["N", 0.5, 0.3333, 0.2372], ["N", 0.6667, 0.6667, 0.2372], ["N", 0.8333, 1.0, 0.2372], ["N", 0.6667, 0.1667, 0.2372], ["N", 0.8333, 0.5, 0.2372], ["N", 0.0, 0.8333, 0.2372], ["N", 1.0, 0.3333, 0.2372], ["H", 0.3333, 1.0, 0.2592], ["H", 0.1667, 0.1667, 0.2592], ["H", 0.3333, 0.5, 0.2592], ["H", 0.5, 0.8333, 0.2592], ["H", 0.6667, 0.6667, 0.2592], ["H", 0.6667, 0.1667, 0.2592], ["H", 0.8333, 0.5, 0.2592], ["H", 0.0, 0.8333, 0.2592], ["H", 1.0, 0.3333, 0.2592], ["O", 0.2388, 0.7118, 0.8638], ["O", 0.8957, 0.8125, 0.9004], ["O", 0.9449, 0.2207, 0.6931], ["Ti", 0.1741, 0.9716, 0.8276], ["Sn", 0.8657, 0.7063, 0.8312], ["Ti", 0.3544, 0.0195, 0.9421], ["O", 0.2992, 0.9507, 0.8073], ["O", 0.1976, 0.5672, 0.6893], ["Ti", 0.7926, 0.1098, 0.7207], ["N", 0.1132, 0.7399, 0.7024], ["N", 0.0144, 0.4169, 0.8833], ["O", 0.7337, 0.3124, 0.8477], ["Sn", 0.2727, 0.7791, 0.6712], ["Sn", 0.3913, 0.8847, 0.8812], ["N", 0.4781, 0.2955, 0.8643], ["O", 0.8465, 0.0889, 0.8577], ["O", 0.8018, 0.6367, 0.6419], ["Ti", 0.3158, 0.2271, 0.773], ["O", 0.3402, 0.6922, 0.9641], ["N", 0.2564, 0.5719, 0.9172], ["O", 0.7161, 0.18, 0.9093], ["O", 0.0326, 0.0131, 0.9602], ["O", 0.2697, 0.9754, 0.8638], ["N", 0.7001, 0.4131, 0.9102], ["Sn", 0.1912, 0.284, 0.8287], ["O", 0.2073, 0.3075, 0.6906], ["O", 0.5475, 0.0512, 0.8637], ["Sn", 0.8125, 0.3497, 0.9383], ["Sn", 0.6186, 0.3952, 0.8271], ["Sn", 0.3188, 0.5035, 0.6685], ["O", 0.3689, 0.185, 0.6428], ["O", 0.0232, 0.0476, 0.6445], ["N", 0.8238, 0.7305, 0.6952], ["Ti", 0.4656, 0.4655, 0.8715], ["N", 0.3491, 0.1859, 0.9586], ["O", 0.8055, 0.1748, 0.9589], ["Sn", 0.4794, 0.6743, 0.9333], ["Ti", 0.1896, 0.6651, 0.9395], ["Sn", 0.1088, 0.2866, 0.7289], ["N", 0.7133, 0.9122, 0.7135], ["O", 0.4927, 0.5188, 0.9611], ["O", 0.4474, 0.1245, 0.9088], ["Ti", 0.2029, 0.7764, 0.7863], ["Ti", 0.4799, 0.1583, 0.6659], ["Sn", 0.6631, 0.6683, 0.6666], ["N", 0.3968, 0.431, 0.8142], ["O", 0.4946, 0.597, 0.6954], ["O", 0.2655, 0.8486, 0.7513], ["O", 0.5449, 0.6875, 0.7635], ["O", 0.661, 0.3471, 0.964], ["N", 0.4579, 0.8369, 0.6928], ["O", 0.0584, 0.9876, 0.7152], ["O", 0.1719, 0.3118, 0.9625], ["Ti", 0.6909, 0.3357, 0.72], ["Ti", 0.0467, 0.2, 0.6615], ["O", 0.4911, 0.5206, 0.6438], ["O", 0.6646, 0.8355, 0.6459], ["Ti", 0.1725, 0.1826, 0.9402], ["O", 0.1882, 0.1222, 0.8032], ["O", 0.3375, 0.997, 0.6857], ["O", 0.3369, 0.3072, 0.9099], ["O", 0.8528, 0.6931, 0.9587], ["Ti", 0.2963, 0.1387, 0.8828], ["Ti", 0.6949, 0.0075, 0.9299], ["O", 0.3087, 0.6282, 0.7403], ["Sn", 0.2148, 0.9476, 0.7203], ["Ti", 0.0703, 0.6119, 0.8802], ["Ti", 0.6031, 0.9464, 0.6699], ["Sn", 0.8338, 0.3181, 0.6642], ["O", 0.8255, 0.9946, 0.9137], ["O", 0.7106, 0.4658, 0.7466], ["O", 0.5348, 0.8576, 0.908], ["O", 0.7923, 0.5498, 0.8022], ["O", 0.175, 0.3553, 0.6399], ["O", 0.0406, 0.4189, 0.7365], ["Ti", 0.6026, 0.2143, 0.8821], ["Ti", 0.8551, 0.6107, 0.7637], ["O", 0.7163, 0.2009, 0.7391], ["O", 0.4929, 0.0177, 0.9612], ["O", 0.883, 0.1932, 0.6407], ["O", 0.496, 0.9897, 0.6435], ["O", 0.8652, 0.7751, 0.7561], ["Sn", 0.9001, 0.2816, 0.8509], ["O", 0.535, 0.2741, 0.6968], ["N", 0.8407, 0.4498, 0.6957], ["O", 0.9253, 0.6201, 0.8631], ["O", 0.2846, 0.4388, 0.8651], ["O", 0.1682, 0.019, 0.9154], ["O", 0.971, 0.4998, 0.6436], ["O", 0.0404, 0.6711, 0.9156], ["O", 0.0299, 0.6316, 0.7618], ["Sn", 0.7582, 0.607, 0.8933], ["O", 0.9353, 0.1144, 0.7426], ["O", 0.1343, 0.7899, 0.644], ["N", 0.4607, 0.3681, 0.7989], ["O", 0.6379, 0.844, 0.9578], ["O", 0.2985, 0.8477, 0.9195], ["Sn", 0.5155, 0.3741, 0.9369], ["O", 0.6836, 0.1291, 0.6849], ["Ti", 0.1369, 0.5982, 0.7275], ["Sn", 0.3542, 0.5543, 0.7785], ["Sn", 0.5134, 0.7455, 0.7248], ["O", 0.0536, 0.7879, 0.8107], ["O", 0.2704, 0.6645, 0.7969], ["Sn", 0.954, 0.0192, 0.8793], ["O", 0.0422, 0.3292, 0.8208], ["O", 0.1762, 0.8493, 0.962], ["O", 0.0032, 0.4971, 0.9586], ["O", 0.0706, 0.2116, 0.9093], ["O", 0.3324, 0.6668, 0.6425], ["O", 0.9566, 0.9015, 0.8439], ["O", 0.6579, 0.2868, 0.6425], ["Sn", 0.0126, 0.8391, 0.9367], ["Sn", 0.9408, 0.6477, 0.6743], ["N", 0.6657, 0.5783, 0.8515], ["Ti", 0.1685, 0.3995, 0.8972], ["Ti", 0.8726, 0.874, 0.7226], ["N", 0.2547, 0.3495, 0.761], ["N", 0.5561, 0.5728, 0.9056], ["O", 0.3202, 0.1225, 0.7449], ["N", 0.1564, 0.1377, 0.8601]]}, "structure_after_r2scan": {"lattice_angstrom": [[9.567, 5.524, 0.0], [-9.567, 5.524, 0.0], [0.0, 0.0, 46.491]], "sites_fractional": [["Ga", 0.998, 0.501, 0.6042], ["Ga", 0.1624, 0.8285, 0.6046], ["Ga", 0.0019, 0.0029, 0.6046], ["Ga", 0.1675, 0.3364, 0.5999], ["Ga", 0.3314, 0.6655, 0.6026], ["Ga", 0.3345, 0.1675, 0.6037], ["Ga", 0.4975, 0.4994, 0.6037], ["Ga", 0.6648, 0.8331, 0.6041], ["Ga", 0.4991, 0.9989, 0.6029], ["Ga", 0.665, 0.3297, 0.6038], ["Ga", 0.8295, 0.6621, 0.6027], ["Ga", 0.8371, 0.1682, 0.6011], ["N", 0.1645, 0.6647, 0.5894], ["N", 0.3302, 0.9971, 0.5904], ["N", 0.1681, 0.1671, 0.5895], ["N", 0.3352, 0.5018, 0.5886], ["N", 0.4999, 0.8327, 0.5897], ["N", 0.5014, 0.3352, 0.5899], ["N", 0.6643, 0.6673, 0.5901], ["N", 0.833, 0.9976, 0.5901], ["N", 0.667, 0.1637, 0.5891], ["N", 0.8301, 0.4969, 0.5892], ["N", 0.9974, 0.8337, 0.591], ["N", 0.0008, 0.3372, 0.5883], ["Ga", 0.166, 0.6661, 0.5478], ["Ga", 0.3326, 0.9992, 0.5481], ["Ga", 0.167, 0.1661, 0.5476], ["Ga", 0.3343, 0.5009, 0.5471], ["Ga", 0.5003, 0.8335, 0.5478], ["Ga", 0.5006, 0.3339, 0.548], ["Ga", 0.6662, 0.6668, 0.5479], ["Ga", 0.8333, 0.9991, 0.5479], ["Ga", 0.6665, 0.1664, 0.5474], ["Ga", 0.8329, 0.4992, 0.5477], ["Ga", 1.0, 0.8336, 0.5483], ["Ga", 0.0, 0.3348, 0.547], ["N", 0.0, 0.5, 0.5339], ["N", 0.1667, 0.8333, 0.5339], ["N", 0.0, 0.0, 0.5339], ["N", 0.1667, 0.3333, 0.5339], ["N", 0.3333, 0.6667, 0.5339], ["N", 0.3333, 0.1667, 0.5339], ["N", 0.5, 0.5, 0.5339], ["N", 0.6667, 0.8333, 0.5339], ["N", 0.5, 0.0, 0.5339], ["N", 0.6667, 0.3333, 0.5339], ["N", 0.8333, 0.6667, 0.5339], ["N", 0.8333, 0.1667, 0.5339], ["Ga", 0.0, 0.5, 0.4918], ["Ga", 0.1667, 0.8333, 0.4918], ["Ga", 0.0, 0.0, 0.4918], ["Ga", 0.1667, 0.3333, 0.4918], ["Ga", 0.3333, 0.6667, 0.4918], ["Ga", 0.3333, 0.1667, 0.4918], ["Ga", 0.5, 0.5, 0.4918], ["Ga", 0.6667, 0.8333, 0.4918], ["Ga", 0.5, 0.0, 0.4918], ["Ga", 0.6667, 0.3333, 0.4918], ["Ga", 0.8333, 0.6667, 0.4918], ["Ga", 0.8333, 0.1667, 0.4918], ["N", 0.1667, 0.6667, 0.478], ["N", 0.3333, 1.0, 0.478], ["N", 0.1667, 0.1667, 0.478], ["N", 0.3333, 0.5, 0.478], ["N", 0.5, 0.8333, 0.478], ["N", 0.5, 0.3333, 0.478], ["N", 0.6667, 0.6667, 0.478], ["N", 0.8333, 1.0, 0.478], ["N", 0.6667, 0.1667, 0.478], ["N", 0.8333, 0.5, 0.478], ["N", 0.0, 0.8333, 0.478], ["N", 1.0, 0.3333, 0.478], ["Ga", 0.1667, 0.6667, 0.4359], ["Ga", 0.3333, 1.0, 0.4359], ["Ga", 0.1667, 0.1667, 0.4359], ["Ga", 0.3333, 0.5, 0.4359], ["Ga", 0.5, 0.8333, 0.4359], ["Ga", 0.5, 0.3333, 0.4359], ["Ga", 0.6667, 0.6667, 0.4359], ["Ga", 0.8333, 1.0, 0.4359], ["Ga", 0.6667, 0.1667, 0.4359], ["Ga", 0.8333, 0.5, 0.4359], ["Ga", 0.0, 0.8333, 0.4359], ["Ga", 1.0, 0.3333, 0.4359], ["N", 0.0, 0.5, 0.4221], ["N", 0.1667, 0.8333, 0.4221], ["N", 0.0, 0.0, 0.4221], ["N", 0.1667, 0.3333, 0.4221], ["N", 0.3333, 0.6667, 0.4221], ["N", 0.3333, 0.1667, 0.4221], ["N", 0.5, 0.5, 0.4221], ["N", 0.6667, 0.8333, 0.4221], ["N", 0.5, 0.0, 0.4221], ["N", 0.6667, 0.3333, 0.4221], ["N", 0.8333, 0.6667, 0.4221], ["N", 0.8333, 0.1667, 0.4221], ["Ga", 0.0, 0.5, 0.38], ["Ga", 0.1667, 0.8333, 0.38], ["Ga", 0.0, 0.0, 0.38], ["Ga", 0.1667, 0.3333, 0.38], ["Ga", 0.3333, 0.6667, 0.38], ["Ga", 0.3333, 0.1667, 0.38], ["Ga", 0.5, 0.5, 0.38], ["Ga", 0.6667, 0.8333, 0.38], ["Ga", 0.5, 0.0, 0.38], ["Ga", 0.6667, 0.3333, 0.38], ["Ga", 0.8333, 0.6667, 0.38], ["Ga", 0.8333, 0.1667, 0.38], ["N", 0.1667, 0.6667, 0.3663], ["N", 0.3333, 1.0, 0.3663], ["N", 0.1667, 0.1667, 0.3663], ["N", 0.3333, 0.5, 0.3663], ["N", 0.5, 0.8333, 0.3663], ["N", 0.5, 0.3333, 0.3663], ["N", 0.6667, 0.6667, 0.3663], ["N", 0.8333, 1.0, 0.3663], ["N", 0.6667, 0.1667, 0.3663], ["N", 0.8333, 0.5, 0.3663], ["N", 0.0, 0.8333, 0.3663], ["N", 1.0, 0.3333, 0.3663], ["H", 0.3333, 1.0, 0.3443], ["H", 0.1667, 0.1667, 0.3443], ["H", 0.3333, 0.5, 0.3443], ["H", 0.5, 0.8333, 0.3443], ["H", 0.6667, 0.6667, 0.3443], ["H", 0.6667, 0.1667, 0.3443], ["H", 0.8333, 0.5, 0.3443], ["H", 0.0, 0.8333, 0.3443], ["H", 1.0, 0.3333, 0.3443], ["Ga", 0.9998, 0.4979, 0.9996], ["Ga", 0.167, 0.835, 0.0024], ["Ga", 0.0029, 0.9999, 0.0003], ["Ga", 0.1674, 0.3313, 0.0006], ["Ga", 0.3359, 0.6698, 0.0032], ["Ga", 0.3359, 0.1691, 0.9994], ["Ga", 0.4986, 0.5016, 0.0014], ["Ga", 0.6644, 0.832, 0.9979], ["Ga", 0.5023, 0.0013, 0.0011], ["Ga", 0.6651, 0.3334, 0.0031], ["Ga", 0.8353, 0.6671, 0.9985], ["Ga", 0.8324, 0.1665, 0.9991], ["N", 0.1646, 0.6655, 0.0142], ["N", 0.3351, 0.0017, 0.0144], ["N", 0.1681, 0.1653, 0.0146], ["N", 0.3314, 0.4997, 0.0147], ["N", 0.504, 0.8364, 0.0148], ["N", 0.4989, 0.3356, 0.0148], ["N", 0.6689, 0.6689, 0.0129], ["N", 0.8331, 0.999, 0.012], ["N", 0.6681, 0.1668, 0.0147], ["N", 0.8361, 0.5017, 0.0138], ["N", 0.9992, 0.8327, 0.0144], ["N", 0.9996, 0.3316, 0.0133], ["Ga", 0.1657, 0.6661, 0.0562], ["Ga", 0.3339, 0.0009, 0.056], ["Ga", 0.1671, 0.1662, 0.0559], ["Ga", 0.3328, 0.4992, 0.0563], ["Ga", 0.5016, 0.8345, 0.0562], ["Ga", 0.4991, 0.3333, 0.0563], ["Ga", 0.6677, 0.6677, 0.0552], ["Ga", 0.833, 0.9997, 0.0549], ["Ga", 0.6671, 0.1663, 0.0562], ["Ga", 0.8345, 0.5013, 0.0557], ["Ga", 0.9993, 0.8331, 0.0559], ["Ga", 0.9998, 0.3329, 0.0555], ["N", 0.0, 0.5, 0.0696], ["N", 0.1667, 0.8333, 0.0696], ["N", 0.0, 0.0, 0.0696], ["N", 0.1667, 0.3333, 0.0696], ["N", 0.3333, 0.6667, 0.0696], ["N", 0.3333, 0.1667, 0.0696], ["N", 0.5, 0.5, 0.0696], ["N", 0.6667, 0.8333, 0.0696], ["N", 0.5, 0.0, 0.0696], ["N", 0.6667, 0.3333, 0.0696], ["N", 0.8333, 0.6667, 0.0696], ["N", 0.8333, 0.1667, 0.0696], ["Ga", 0.0, 0.5, 0.1117], ["Ga", 0.1667, 0.8333, 0.1117], ["Ga", 0.0, 0.0, 0.1117], ["Ga", 0.1667, 0.3333, 0.1117], ["Ga", 0.3333, 0.6667, 0.1117], ["Ga", 0.3333, 0.1667, 0.1117], ["Ga", 0.5, 0.5, 0.1117], ["Ga", 0.6667, 0.8333, 0.1117], ["Ga", 0.5, 0.0, 0.1117], ["Ga", 0.6667, 0.3333, 0.1117], ["Ga", 0.8333, 0.6667, 0.1117], ["Ga", 0.8333, 0.1667, 0.1117], ["N", 0.1667, 0.6667, 0.1255], ["N", 0.3333, 1.0, 0.1255], ["N", 0.1667, 0.1667, 0.1255], ["N", 0.3333, 0.5, 0.1255], ["N", 0.5, 0.8333, 0.1255], ["N", 0.5, 0.3333, 0.1255], ["N", 0.6667, 0.6667, 0.1255], ["N", 0.8333, 1.0, 0.1255], ["N", 0.6667, 0.1667, 0.1255], ["N", 0.8333, 0.5, 0.1255], ["N", 0.0, 0.8333, 0.1255], ["N", 1.0, 0.3333, 0.1255], ["Ga", 0.1667, 0.6667, 0.1676], ["Ga", 0.3333, 1.0, 0.1676], ["Ga", 0.1667, 0.1667, 0.1676], ["Ga", 0.3333, 0.5, 0.1676], ["Ga", 0.5, 0.8333, 0.1676], ["Ga", 0.5, 0.3333, 0.1676], ["Ga", 0.6667, 0.6667, 0.1676], ["Ga", 0.8333, 1.0, 0.1676], ["Ga", 0.6667, 0.1667, 0.1676], ["Ga", 0.8333, 0.5, 0.1676], ["Ga", 0.0, 0.8333, 0.1676], ["Ga", 1.0, 0.3333, 0.1676], ["N", 0.0, 0.5, 0.1814], ["N", 0.1667, 0.8333, 0.1814], ["N", 0.0, 0.0, 0.1814], ["N", 0.1667, 0.3333, 0.1814], ["N", 0.3333, 0.6667, 0.1814], ["N", 0.3333, 0.1667, 0.1814], ["N", 0.5, 0.5, 0.1814], ["N", 0.6667, 0.8333, 0.1814], ["N", 0.5, 0.0, 0.1814], ["N", 0.6667, 0.3333, 0.1814], ["N", 0.8333, 0.6667, 0.1814], ["N", 0.8333, 0.1667, 0.1814], ["Ga", 0.0, 0.5, 0.2235], ["Ga", 0.1667, 0.8333, 0.2235], ["Ga", 0.0, 0.0, 0.2235], ["Ga", 0.1667, 0.3333, 0.2235], ["Ga", 0.3333, 0.6667, 0.2235], ["Ga", 0.3333, 0.1667, 0.2235], ["Ga", 0.5, 0.5, 0.2235], ["Ga", 0.6667, 0.8333, 0.2235], ["Ga", 0.5, 0.0, 0.2235], ["Ga", 0.6667, 0.3333, 0.2235], ["Ga", 0.8333, 0.6667, 0.2235], ["Ga", 0.8333, 0.1667, 0.2235], ["N", 0.1667, 0.6667, 0.2372], ["N", 0.3333, 1.0, 0.2372], ["N", 0.1667, 0.1667, 0.2372], ["N", 0.3333, 0.5, 0.2372], ["N", 0.5, 0.8333, 0.2372], ["N", 0.5, 0.3333, 0.2372], ["N", 0.6667, 0.6667, 0.2372], ["N", 0.8333, 1.0, 0.2372], ["N", 0.6667, 0.1667, 0.2372], ["N", 0.8333, 0.5, 0.2372], ["N", 0.0, 0.8333, 0.2372], ["N", 1.0, 0.3333, 0.2372], ["H", 0.3333, 1.0, 0.2592], ["H", 0.1667, 0.1667, 0.2592], ["H", 0.3333, 0.5, 0.2592], ["H", 0.5, 0.8333, 0.2592], ["H", 0.6667, 0.6667, 0.2592], ["H", 0.6667, 0.1667, 0.2592], ["H", 0.8333, 0.5, 0.2592], ["H", 0.0, 0.8333, 0.2592], ["H", 1.0, 0.3333, 0.2592], ["O", 0.2381, 0.693, 0.8639], ["O", 0.89, 0.7878, 0.9015], ["O", 0.9372, 0.2232, 0.6924], ["Ti", 0.1643, 0.9579, 0.8285], ["Sn", 0.8579, 0.6857, 0.8321], ["Ti", 0.3549, 0.0035, 0.9422], ["O", 0.29, 0.9445, 0.8052], ["O", 0.1873, 0.563, 0.6886], ["Ti", 0.7784, 0.1051, 0.7193], ["N", 0.1036, 0.7359, 0.7017], ["N", 0.0241, 0.401, 0.8841], ["O", 0.7439, 0.287, 0.8537], ["Sn", 0.2606, 0.7682, 0.6712], ["Sn", 0.3865, 0.8671, 0.8815], ["N", 0.4733, 0.2722, 0.864], ["O", 0.8478, 0.0587, 0.8592], ["O", 0.7952, 0.6328, 0.6418], ["Ti", 0.2941, 0.2126, 0.7725], ["O", 0.3412, 0.6817, 0.9641], ["N", 0.2613, 0.5548, 0.9181], ["O", 0.7108, 0.1561, 0.9101], ["O", 0.0304, 0.9967, 0.9607], ["O", 0.2638, 0.9564, 0.8633], ["N", 0.6954, 0.3894, 0.9099], ["Sn", 0.1858, 0.2702, 0.8295], ["O", 0.1987, 0.3061, 0.6903], ["O", 0.5416, 0.0287, 0.8635], ["Sn", 0.8073, 0.3301, 0.9383], ["Sn", 0.6093, 0.3563, 0.8192], ["Sn", 0.311, 0.4997, 0.6689], ["O", 0.364, 0.1808, 0.6424], ["O", 0.0183, 0.0457, 0.6438], ["N", 0.817, 0.7337, 0.6946], ["Ti", 0.476, 0.4471, 0.8686], ["N", 0.3468, 0.1716, 0.9583], ["O", 0.8085, 0.1661, 0.9595], ["Sn", 0.4813, 0.6583, 0.9334], ["Ti", 0.188, 0.644, 0.9397], ["Sn", 0.0965, 0.2868, 0.7283], ["N", 0.7, 0.9089, 0.7119], ["O", 0.4889, 0.5053, 0.9617], ["O", 0.438, 0.1012, 0.9086], ["Ti", 0.1935, 0.7723, 0.7861], ["Ti", 0.4729, 0.1507, 0.6656], ["Sn", 0.6551, 0.6642, 0.667], ["N", 0.3858, 0.4168, 0.8125], ["O", 0.4864, 0.5937, 0.6953], ["O", 0.2552, 0.8323, 0.7491], ["O", 0.5321, 0.6791, 0.7635], ["O", 0.6609, 0.3381, 0.9639], ["N", 0.446, 0.8283, 0.6924], ["O", 0.0585, 0.9892, 0.7113], ["O", 0.1668, 0.2973, 0.9621], ["Ti", 0.6815, 0.3376, 0.7199], ["Ti", 0.0407, 0.1968, 0.6614], ["O", 0.4857, 0.5178, 0.6436], ["O", 0.6577, 0.831, 0.6456], ["Ti", 0.1684, 0.1658, 0.9403], ["O", 0.1708, 0.1058, 0.8032], ["O", 0.3309, 0.9901, 0.685], ["O", 0.326, 0.2838, 0.9107], ["O", 0.8544, 0.6771, 0.9593], ["Ti", 0.2992, 0.1239, 0.8827], ["Ti", 0.6925, 0.9895, 0.9292], ["O", 0.2979, 0.6141, 0.7392], ["Sn", 0.2097, 0.9436, 0.7199], ["Ti", 0.0675, 0.5912, 0.8798], ["Ti", 0.593, 0.9369, 0.6699], ["Sn", 0.829, 0.3146, 0.6643], ["O", 0.825, 0.975, 0.9149], ["O", 0.7005, 0.4747, 0.7437], ["O", 0.5346, 0.8383, 0.9075], ["O", 0.7766, 0.5746, 0.7972], ["O", 0.1704, 0.3511, 0.6397], ["O", 0.0275, 0.4185, 0.736], ["Ti", 0.6052, 0.1989, 0.8807], ["Ti", 0.846, 0.6234, 0.761], ["O", 0.7089, 0.2009, 0.738], ["O", 0.4956, 0.0062, 0.9612], ["O", 0.8789, 0.1899, 0.6403], ["O", 0.4946, 0.9883, 0.643], ["O", 0.8733, 0.7982, 0.7541], ["Sn", 0.8999, 0.252, 0.8547], ["O", 0.5277, 0.2675, 0.6961], ["N", 0.8275, 0.4454, 0.6946], ["O", 0.9199, 0.596, 0.8627], ["O", 0.2897, 0.4218, 0.8652], ["O", 0.1528, 0.9988, 0.9145], ["O", 0.9653, 0.4934, 0.6432], ["O", 0.0428, 0.6544, 0.915], ["O", 0.0153, 0.6316, 0.76], ["Sn", 0.7537, 0.5846, 0.8936], ["O", 0.9266, 0.1012, 0.7387], ["O", 0.1314, 0.7868, 0.6431], ["N", 0.4403, 0.3536, 0.7953], ["O", 0.6365, 0.8289, 0.9581], ["O", 0.2979, 0.8317, 0.9198], ["Sn", 0.5106, 0.3615, 0.9365], ["O", 0.6784, 0.1223, 0.6839], ["Ti", 0.1297, 0.6002, 0.7286], ["Sn", 0.3403, 0.543, 0.7787], ["Sn", 0.503, 0.7399, 0.7253], ["O", 0.0488, 0.773, 0.8117], ["O", 0.2553, 0.6559, 0.7956], ["Sn", 0.9613, 0.9989, 0.8814], ["O", 0.0302, 0.3044, 0.822], ["O", 0.1761, 0.8391, 0.9621], ["O", 0.0101, 0.4906, 0.959], ["O", 0.0678, 0.1934, 0.9091], ["O", 0.3277, 0.6616, 0.6421], ["O", 0.9559, 0.8799, 0.8458], ["O", 0.6533, 0.2817, 0.6422], ["Sn", 0.0112, 0.8217, 0.937], ["Sn", 0.9289, 0.6446, 0.6754], ["N", 0.6598, 0.5593, 0.8516], ["Ti", 0.1781, 0.3842, 0.8979], ["Ti", 0.8755, 0.8889, 0.7214], ["N", 0.2345, 0.3378, 0.7606], ["N", 0.5536, 0.5465, 0.9068], ["O", 0.3139, 0.113, 0.7444], ["N", 0.1568, 0.1196, 0.8594]]}, "definitions": "The barrier for holes is the channel's valence edge less the insulator's, and that for electrons is the insulator's conduction edge less the channel's. By our own rule, the glass's valence edge passes over one filled level for every 20 anions, which in oxides usually puts it 0.2 to 0.7 eV under the highest, and with nitrogen can put it further. Its conduction edge passes over up to as many empty levels that are spread over fewer than ten atoms.", "run_times": ["r²SCAN and HSE06 on the channel's crystal (4 atoms): 11 s on 16 vCPUs (Intel Xeon).", "melt, quench and vibrations of the glass with PET-MAD, 6 runs (107 atoms): 877 to 2,845 s each on 4 vCPUs (AMD EPYC, Intel Xeon).", "r²SCAN relaxation of the glass in the DFT code, 6 runs (107 atoms): 274 to 1,668 s each on 16 vCPUs (AMD EPYC, Intel Xeon).", "levels of the glass in the DFT code, once with HSE06 and twice with dielectric-dependent PBE0, 6 runs (107 atoms): 598 to 853 s each on 16 vCPUs (Intel Xeon).", "melt and quench of the insulator on the channel with PET-MAD, 10 runs (289 atoms): 1,271 to 1,899 s each on 16 vCPUs (AMD EPYC).", "r²SCAN relaxation of the stack in the DFT code, 10 runs (379 atoms): 464 to 1,783 s each on 16 vCPUs (AMD EPYC, Intel Xeon)."]}